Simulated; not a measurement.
{"formula": "PuAgSn", "space_group": "P6_3/mmc", "property": "relaxed structure and formation energy", "method": {"name": "r²SCAN", "program": "dft", "known_error": "On compounds of Pa to Cm in our tests, with or without rVV10, it missed over 50 measured formation enthalpies by 0.07 to 0.08 eV per atom and 147 volumes by 2.2% on average."}, "notes": ["A learned potential took the relaxation's first steps, and DFT finished it. No distortion of lower symmetry was looked for, except any that an order of spins or orbitals brings, so the crystal may be unstable against one.", "The values with spin–orbit coupling rest on a further run, with no atom moved and the spins started along c. All the others leave it out. With Pa to Cm we haven't tested the coupling's effect on the formation energy against measurement, and it can differ much between functionals and between programs.", "The hull is built from a list of measured and predicted phases of these elements, in the same method. Most of those were relaxed by a learned potential and then loosely by DFT, which in a few left the potential's cell as it was.", "In our tests the cohesive energies of 22 transition metals missed by 0.4 eV per atom on average, and a compound carries its elements' errors in proportion.", "In our tests the cohesive energies of Th to Cm missed by up to 1 eV per atom.", "The density takes Pu's mass number as 244.", "The states at the Fermi level are averaged over about 0.1 eV.", "r²SCAN puts grey tin, the reference for Sn, about 0.1 eV per atom too far below white tin, the metal (against the real difference in Mehl et al., arXiv:2010.07168). So a metal's formation energy can be about 0.1 eV too high for each Sn atom, as our fit to measured intermetallics also finds, with a wide scatter. That changes its energy above the hull only where elemental Sn is a competing phase.", "A partly filled 5f shell has several states in r²SCAN, and a calculation can end in one that is up to 0.1 eV per atom above the lowest, with another gap and another ranking of the magnetic orders. In our tests, r²SCAN's volumes for metals with moments on plutonium ran from 6% too small to 10% too large.", "The moments on plutonium are the spins alone, without the orbital moment, which opposes the spin and is usually as large or larger. The real moments on plutonium, and their order, may be quite different, and in many such metals they vanish. With five 5f electrons plutonium's real moment is about 1 μB at most, and with six it is zero, so a larger spin here doesn't mean a larger real moment.", "Plutonium has no stable isotope, so this crystal is radioactive.", "DFT can miss strong correlation in the 5f bands of plutonium, so the real states at the Fermi level may be quite different.", "r²SCAN can give a metal moments that are too large, or that the real one lacks, and can choose the wrong order."], "caution": "Some of these results are doubtful; see the notes after them.", "structure": {"cell": {"a": 4.975, "c": 6.61}, "sites": [["Pu", "2a", 0, 0, 0], ["Ag", "2c", "1/3", "2/3", 0.25], ["Sn", "2d", "1/3", "2/3", 0.75]], "relaxed_in": "r²SCAN", "before_relaxation": {"source": "a calculated one from the Open Quantum Materials Database", "space_group": "P6_3/mmc", "cell": {"a": 5.064, "c": 6.282}, "sites": [["Pu", "2a", 0, 0, 0], ["Ag", "2c", "1/3", "2/3", 0.25], ["Sn", "2d", "1/3", "2/3", 0.75]]}}, "values": {"formation_energy_eV_per_atom": -0.399, "energy_above_hull_meV_per_atom": 16, "cohesive_energy_eV_per_atom": 3.52, "band_gap_eV": 0.0, "states_at_fermi_level_per_eV_per_atom": 1.2, "unenhanced_sommerfeld_coefficient_mJ_per_K2_per_mol_of_atoms": 2.83, "density_g_per_cm3": 11.03, "volume_Å3_per_atom": 23.61, "magnetic_order": "ferromagnetic", "kind_of_order_is_decided_in_this_method": false, "net_moment_μB_per_formula_unit": 5.8, "formation_energy_with_spin_orbit_eV_per_atom": -0.374, "band_gap_with_spin_orbit_eV": 0.0, "states_at_fermi_level_with_spin_orbit_per_eV_per_atom": 0.96, "dimensions_of_bonding": 3, "is_polar": false, "nearest_neighbours_Å": {"Ag–Sn": 2.87, "Pu–Pu": 3.3}, "neighbours": {"Pu": "2 Pu at 3.30 Å, 6 Ag at 3.31 Å and 6 Sn at 3.31 Å", "Ag": "5 Sn (3 at 2.87 and 2 at 3.30 Å) and 6 Pu at 3.31 Å", "Sn": "5 Ag (3 at 2.87 and 2 at 3.30 Å) and 6 Pu at 3.31 Å"}, "lowest_mixture_of_other_formulas": [{"formula": "PuSn", "space_group": "P4/mmm", "share_of_atoms": 0.667, "formation_energy_eV_per_atom": -0.6, "structure_is_by_analogy": true}, {"formula": "Ag", "share_of_atoms": 0.333}], "energy_above_that_mixture_meV_per_atom": 1}, "notes_on_the_results": {"notes": ["The formation energy is relative to distorted δ-Pu (not its usual form, antiferromagnetic in r²SCAN, unlike the real metal), fcc Ag and grey Sn.", "The crystal lies 16 meV per atom above another structure of this formula, one built by analogy with a form of CeAgSn, in space group P6_3/mmc too, with much the same sites but 6% larger in volume. That structure has a formation energy of −0.415 eV per atom and 25.1 Å³ per atom, and is listed with 6 atoms in its primitive cell. On its own mesh of k-points, that structure's gap is zero in r²SCAN.", "The magnetic order is undecided, since the lowest states are too close to rank with confidence.", "Spin–orbit coupling's change in the states at the Fermi level is so large that it may come from a sharp peak in the density of states, and is then unreliable."]}, "run_times": {"relaxation_and_ground_state": ["The learned potential PET-OMat, first guess at the structure, which DFT may not use (6 atoms): 11 s on 4 vCPUs (AMD EPYC).", "r²SCAN single point, 7 runs (spin-polarised): from 25 s (6 atoms, 294 k-points, light settings) to 2.2 min (6 atoms, 1,152 k-points) on 4 vCPUs (Intel Xeon), summing to 6.3 min.", "r²SCAN single point, 7 runs (spin-polarised): from 23 s (12 atoms, 144 k-points, light settings) to 9.2 min (24 atoms, 288 k-points) on 16 vCPUs (Intel Xeon), summing to 20 min.", "r²SCAN relaxation, 6 runs (spin-polarised): from 39 s (6 atoms, 384 k-points, 7 steps) to 40 min (24 atoms, 288 k-points, 5 steps) on 16 vCPUs (Intel Xeon), summing to 57 min.", "r²SCAN single point with band energies (6 atoms, 1,152 k-points, bands at 146 k-points, spin-polarised): 49 s on 16 vCPUs (Intel Xeon).", "r²SCAN single point with density of states (6 atoms, 180 k-points, 1,440-point k-mesh for the density of states, spin-polarised): 38 s on 4 vCPUs (Intel Xeon).", "r²SCAN+SOC single point with density of states (6 atoms, 180 k-points, 1,440-point k-mesh for the density of states): 2.0 min on 16 vCPUs (Intel Xeon).", "Together these used 22 vCPU-hours."]}}